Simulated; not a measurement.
{"formula": "NbCo4Ga3", "space_group": "R-3m", "property": "orbital make-up of the electronic states", "method": {"name": "r²SCAN, with Löwdin's projections of the states", "program": "our DFT code", "known_error": "In our tests on 61 crystals, our DFT code and VASP agreed within 0.05 eV on a centre and 1 point on a share nine times in ten, but another choice of orbitals often changes a share by 10 to 60% of itself, and typically moves a centre by 0.1 eV, or by 0.3 for an early metal's d and 0.7 for a metal's p."}, "notes": ["Our DFT code projects the states on free atoms' orbitals, made orthogonal by Löwdin's method, and our own script averages over energy, so counts and shares are approximate.", "A shell's centre is the mean energy of the middle 80% of its filled states, over all its element's atoms, and its marks are the means around their 10% and 90% points. Its count includes its share of the bonds, so a formally empty shell has one too.", "Energies are from the Fermi level, and states are counted down to −12 eV, or −17 for Nb 4d, Ga 4s and Ga 4p. A shell may have gaps between its marks, so its centre is a mean and needn't be a level. Weight in a distant band can pull a mark far out, and the centre too.", "Densities of states are of both spins, and are converged to about 5%, except beside narrow peaks and in dips. Those at the Fermi level are averaged over about 0.1 eV, so beside a steep edge they take in its tail.", "The rest of the states lies in shells that aren't named, such as most elements' outer s, or in no orbital, as between the atoms. Most metals' empty p shells aren't projected on, so their neighbours' counts and shares take in part of that weight.", "The remaining notes are on the crystal's structure and ground state.", "r²SCAN puts the magnetic metals Cr, Fe and Co too low in energy beside many of their compounds, so one that has been made can seem unstable, most of all where that element is among its competing phases.", "r²SCAN can give a metal moments that are too large, or that the real one lacks, and can choose the wrong order."], "structure": {"cell": {"a": 4.132, "c": 20.056}, "sites": [["Nb", "3a", 0, 0, 0], ["Co", "6c", 0, 0, 0.1258], ["Co", "6c", 0, 0, 0.3761], ["Ga", "3b", 0, 0, 0.5], ["Ga", "6c", 0, 0, 0.2502]], "relaxed_in": "r²SCAN", "starting_structure": "a calculated one from the Alexandria database"}, "values": {"filled_shells": {"Nb 4d": {"electrons_per_atom": 4.3, "centre_eV": -3.3, "lower_mark_eV": -6.2, "upper_mark_eV": -1.2}, "Co 3d": {"electrons_per_atom": 7.9, "centre_eV": -1.98, "lower_mark_eV": -3.8, "upper_mark_eV": -0.7}, "Ga 4s": {"electrons_per_atom": 1.1, "centre_eV": -7.61, "lower_mark_eV": -10.2, "upper_mark_eV": -3.8}, "Ga 4p": {"electrons_per_atom": 2.4, "centre_eV": -4.13, "lower_mark_eV": -8.2, "upper_mark_eV": -1.3}}, "states_at_the_fermi_level_per_eV_per_atom": 0.38, "mean_states_per_eV_per_atom_in_ranges_from_the_fermi_level": {"−1.5 to 0 eV": 1.21, "−0.3 to 0 eV": 0.46, "0 to 0.3 eV": 0.35, "0 to 1.5 eV": 0.55}, "shares_at_the_fermi_level_percent": {"Co 3d": 59, "Ga 4p": 14, "Nb 4d": 14, "Ga 4s": 3, "the rest": 10}, "states_at_the_fermi_level_per_eV_per_atom_of_its_element": {"Nb 4d": 0.42, "Co 3d": 0.45, "Ga 4s": 0.028, "Ga 4p": 0.14}}, "ground_state": {"method": "r²SCAN", "program": "our DFT code", "energy_above_hull_meV_per_atom": 44, "magnetic_order": "ferromagnetic"}, "notes_on_the_results": {"notes": ["Within 1.5 eV of the Fermi level the density of states, per eV and atom and averaged over about 0.1 eV, is highest (2.04) at −1.35 eV. It stays above half of that from −2.18 to −0.63 eV, which reaches beyond those 1.5 eV. Within 1.5 eV of the Fermi level it is lowest (0.16) at +0.75 eV."]}, "run_times": {"this_property": ["Our DFT code, r²SCAN single point with density of states (8 atoms, 10×10×10 k-mesh, 19×19×19 k-mesh for the density of states, spin-polarised): 71 s on 16 vCPUs (AMD EPYC)."]}}